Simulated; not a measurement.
{"material": "Tl(0001) on La₂O₃(0001) (A-type sesquioxide structure)", "family": "metal films on oxides and halides", "design": {"metal": "Tl(0001)", "substrate": "La2O3(0001)"}, "interface": "Tl(0001) on La₂O₃(0001) (A-type sesquioxide structure)", "metal_structure": "hcp", "model": "A clean film on a clean face, at 0 K. It is strained to a common cell with at least six of its atoms to a layer, and never to a smaller one or a multiple of that, even where the two lattices match, so it usually meets the face at many different sites. The work of adhesion is the work to part them, or twice the metal's surface energy if that is less. The contact angle follows from it by the Young–Dupré equation.", "method": "r²SCAN+rVV10 with PAW at 450 eV, in the DFT code. The learned potential PET-MAD searched for the face's reconstruction and the film's placing, and DFT relaxed the lowest that it found, with the ceramic's lower half held and the film's outer layers rigid. There is no dipole correction. Each material's crystal and surface energy, and an insulator's band edges, were calculated once beforehand, and aren't among this design's timed runs.", "check_against_measurements": {"summary": "The work of adhesion was compared with published wetting, mostly read at second hand (Harding 1970, Ogino 1973, Li 1992, Gladkikh 2015, and others). Nearly all is of liquid drops, whose works were divided by 0.78, the median ratio of the liquids' measured tensions to the calculated surface energies. On 46 pairs, changes were 0.73 J/m² off, against 0.84 for predicting none, but changes of substrate alone were no better than predicting none, and Fe, Co and Ni on silica came out about 1 J/m² too low. So the least change is supported only for a change of metal. A single contact angle, fitted to all pairs, does better, at 0.60. Pairs that reacted in the laboratory were left out, though some are allowed here, such as Ti on MgO. The angle was not scored, and the height and the barrier are unchecked. Three pairs that were found later, on Y₂O₃ and BaTiO₃, were missed by 0.4 to 0.6 J/m², and leave those figures nearly as they are. Only 16 of the listed crystals were compared, so the rest are unchecked, as are films of Sb, Bi and compounds.", "properties": {"work of adhesion": {"bar": "missed, with an error in a change of 0.73 J/m² where at most 0.45 was allowed, and 73% of signs right where 80% were needed", "least_change_taken_as_resolved": "0.8 J/m²"}}, "failed": {"a work of adhesion's change between two substrates": "an error in a change of 0.68 J/m², against a bar of 0.45 and 0.60 for predicting no change"}}, "work_of_adhesion_J_per_m2": 0.48, "work_to_part_J_per_m2": 0.48, "work_to_part_before_sides_relax_J_per_m2": 0.5, "work_to_part_by_PET_MAD_J_per_m2": 0.28, "given_back_as_sides_relax_J_per_m2": {"film": 0.02, "ceramic": 0.01}, "contact_angle_degrees": 89, "metal_surface_energy_J_per_m2": 0.47, "ceramic_surface_energy_mean_of_both_faces_J_per_m2": 0.98, "first_layer_above_highest_ceramic_atom_angstrom": 2.86, "first_layer_to_nearest_ceramic_atom": {"Tl–O": {"least_angstrom": 2.76, "mean_angstrom": 3.2, "film_atoms": 9, "film_atoms_near_the_least": 4, "near_means_within_angstrom": 0.35}, "Tl–La": {"least_angstrom": 3.71, "mean_angstrom": 3.82, "film_atoms": 9, "film_atoms_near_the_least": 9, "near_means_within_angstrom": 0.35}}, "in_the_top_angstrom_of_a_cell_of_the_bare_face": "1 O and 1 La", "area_angstrom2": 93.6, "film_principal_strains": [-0.007, -0.007], "angle_as_laid_between_film_shortest_in_plane_bond_and_face_shortest_repeat_degrees": 19.1, "k_mesh": [3, 3, 1], "electron_barrier_with_HSE06_edges_eV": 1.92, "ceramic_HSE06_gap_on_its_mesh_eV": 5.29, "barrier_range_over_the_middle_atoms_eV": 0.19, "barrier_definition": "The bulk's HSE06 conduction edge, lined up on the electrostatic potential at the slab's middle atoms, less the slab's r²SCAN+rVV10 Fermi level. The range is the span of those atoms' line-ups. That span is between single sites of a thin, relaxed slab, and isn't the mean's error. In 173 test designs the innermost atoms alone moved the mean by at most about 0.25 eV.", "bulk_HSE06_and_r2SCAN_edges_seconds_on_16_CPUs": 53, "structure_relaxed_by_PET_MAD": {"cell_angstrom": [[-9.822, 3.402, 0.0], [1.964, -10.207, 0.0], [0.0, 0.0, 32.736]], "elements": ["O", "O", "O", "O", "O", "O", "O", "La", "La", "La", "La", "La", "La", "La", "O", "O", "O", "O", "O", "O", "O", "La", "La", "La", "La", "La", "La", "La", "O", "O", "O", "O", "O", "O", "O", "O", "O", "O", "O", "O", "O", "O", "La", "La", "La", "La", "La", "La", "La", "O", "O", "O", "O", "O", "O", "O", "La", "La", "La", "La", "La", "La", "La", "O", "O", "O", "O", "O", "O", "O", "Tl", "Tl", "Tl", "Tl", "Tl", "Tl", "Tl", "Tl", "Tl", "Tl", "Tl", "Tl", "Tl", "Tl", "Tl", "Tl", "Tl", "Tl", "Tl", "Tl", "Tl", "Tl", "Tl", "Tl", "Tl", "Tl", "Tl", "Tl", "Tl", "Tl", "Tl", "Tl", "Tl", "Tl", "Tl", "Tl"], "positions_angstrom": [[-3.923, -4.532, 5.5], [-5.888, -1.13, 5.5], [-7.852, 2.272, 5.5], [0.006, -4.532, 5.5], [-1.959, -1.13, 5.5], [-1.959, -7.935, 5.5], [-7.852, -4.532, 5.5], [-1.947, -5.658, 6.103], [-3.911, -2.256, 6.103], [-5.876, 1.147, 6.103], [-7.84, -2.256, 6.103], [0.018, -2.256, 6.103], [0.018, -9.06, 6.103], [-5.876, -5.658, 6.103], [-3.948, -6.819, 7.606], [-5.912, -3.417, 7.606], [-7.876, -0.014, 7.606], [-0.019, -6.819, 7.606], [-1.983, -3.417, 7.606], [-3.948, -0.014, 7.606], [-0.019, -0.014, 7.606], [-3.925, -4.534, 9.084], [-5.889, -1.131, 9.084], [-7.853, 2.271, 9.084], [0.004, -4.534, 9.084], [-1.96, -1.131, 9.084], [-1.96, -7.936, 9.084], [-7.853, -4.534, 9.084], [-1.964, -5.67, 9.743], [-3.929, -2.268, 9.743], [-5.893, 1.134, 9.743], [-7.857, -2.268, 9.743], [-0.0, -2.268, 9.743], [-0.0, -9.073, 9.743], [-5.893, -5.67, 9.743], [-3.929, -4.533, 11.532], [-5.897, -1.127, 11.537], [-7.85, 2.271, 11.534], [-0.002, -4.54, 11.536], [-1.959, -1.132, 11.532], [-1.967, -7.943, 11.536], [-7.855, -4.534, 11.55], [-1.973, -5.675, 12.183], [-3.931, -2.262, 12.181], [-5.896, 1.137, 12.191], [-7.86, -2.261, 12.186], [0.006, -2.268, 12.182], [-0.006, -9.075, 12.185], [-5.887, -5.672, 12.186], [-3.922, -6.773, 13.709], [-5.861, -3.38, 13.728], [-7.88, 0.005, 13.71], [-0.024, -6.794, 13.729], [-1.966, -3.388, 13.733], [-3.901, -0.017, 13.714], [1.968, -10.234, 13.729], [-3.944, -4.526, 15.199], [-5.9, -1.129, 15.217], [-7.86, 2.276, 15.23], [-0.003, -4.547, 15.195], [-1.956, -1.125, 15.185], [-1.96, -7.936, 15.229], [-7.86, -4.531, 15.215], [-1.98, -5.664, 15.898], [-3.92, -2.249, 15.923], [-5.888, 1.138, 15.804], [-7.865, -2.269, 15.844], [0.001, -2.284, 15.914], [0.015, -9.079, 15.87], [-5.893, -5.659, 15.852], [-8.007, -9.59, 18.587], [-9.198, -2.929, 18.845], [-14.605, -7.477, 18.959], [-8.873, -6.319, 18.738], [-15.85, -0.856, 18.825], [-11.434, -8.794, 18.578], [-15.208, -4.079, 19.024], [-12.382, -1.949, 18.632], [-12.034, -5.302, 19.014], [-10.01, -10.149, 21.627], [-11.289, -3.358, 21.704], [-6.782, -11.258, 21.699], [-10.67, -6.8, 21.701], [-8.033, -4.504, 21.693], [-13.304, -9.028, 21.693], [-7.413, -7.864, 21.692], [-14.528, -2.187, 21.713], [-13.956, -5.622, 21.785], [-8.048, -9.776, 24.478], [-9.358, -2.971, 24.478], [-14.596, -7.507, 24.478], [-8.703, -6.373, 24.478], [-15.905, -0.703, 24.478], [-11.322, -8.641, 24.478], [-15.25, -4.105, 24.478], [-12.631, -1.837, 24.478], [-11.977, -5.239, 24.478], [-10.012, -10.154, 27.236], [-11.322, -3.349, 27.236], [-6.738, -11.288, 27.236], [-10.667, -6.751, 27.236], [-8.048, -4.483, 27.236], [-13.286, -9.019, 27.236], [-7.393, -7.885, 27.236], [-14.596, -2.215, 27.236], [-13.941, -5.617, 27.236]]}, "structure_relaxed_by_DFT": {"cell_angstrom": [[-9.822, 3.402, 0.0], [1.964, -10.207, 0.0], [0.0, 0.0, 32.736]], "elements": ["O", "O", "O", "O", "O", "O", "O", "La", "La", "La", "La", "La", "La", "La", "O", "O", "O", "O", "O", "O", "O", "La", "La", "La", "La", "La", "La", "La", "O", "O", "O", "O", "O", "O", "O", "O", "O", "O", "O", "O", "O", "O", "La", "La", "La", "La", "La", "La", "La", "O", "O", "O", "O", "O", "O", "O", "La", "La", "La", "La", "La", "La", "La", "O", "O", "O", "O", "O", "O", "O", "Tl", "Tl", "Tl", "Tl", "Tl", "Tl", "Tl", "Tl", "Tl", "Tl", "Tl", "Tl", "Tl", "Tl", "Tl", "Tl", "Tl", "Tl", "Tl", "Tl", "Tl", "Tl", "Tl", "Tl", "Tl", "Tl", "Tl", "Tl", "Tl", "Tl", "Tl", "Tl", "Tl", "Tl", "Tl", "Tl"], "positions_angstrom": [[-3.923, -4.532, 5.5], [-5.888, -1.13, 5.5], [-7.852, 2.272, 5.5], [0.006, -4.532, 5.5], [-1.959, -1.13, 5.5], [-1.959, -7.935, 5.5], [-7.852, -4.532, 5.5], [-1.947, -5.658, 6.103], [-3.911, -2.256, 6.103], [-5.876, 1.147, 6.103], [-7.84, -2.256, 6.103], [0.018, -2.256, 6.103], [0.018, -9.06, 6.103], [-5.876, -5.658, 6.103], [-3.948, -6.819, 7.606], [-5.912, -3.417, 7.606], [-7.876, -0.014, 7.606], [-0.019, -6.819, 7.606], [-1.983, -3.417, 7.606], [-3.948, -0.014, 7.606], [-0.019, -0.014, 7.606], [-3.925, -4.534, 9.084], [-5.889, -1.131, 9.084], [-7.853, 2.271, 9.084], [0.004, -4.534, 9.084], [-1.96, -1.131, 9.084], [-1.96, -7.936, 9.084], [-7.853, -4.534, 9.084], [-1.964, -5.67, 9.743], [-3.929, -2.268, 9.743], [-5.893, 1.134, 9.743], [-7.857, -2.268, 9.743], [0.0, -2.268, 9.743], [0.0, -9.073, 9.743], [-5.893, -5.67, 9.743], [-3.929, -4.533, 11.531], [-5.895, -1.127, 11.538], [-7.851, 2.271, 11.535], [-0.001, -4.54, 11.534], [-1.96, -1.134, 11.53], [-1.966, -7.943, 11.534], [-7.855, -4.534, 11.55], [-1.969, -5.675, 12.187], [-3.928, -2.263, 12.185], [-5.892, 1.138, 12.2], [-7.857, -2.261, 12.19], [0.006, -2.27, 12.186], [-0.004, -9.076, 12.188], [-5.886, -5.671, 12.191], [-3.921, -6.778, 13.673], [-5.869, -3.387, 13.688], [-7.881, -0.0, 13.675], [-0.022, -6.802, 13.694], [-1.964, -3.399, 13.695], [-3.901, -0.015, 13.679], [1.958, -10.233, 13.691], [-3.94, -4.532, 15.173], [-5.898, -1.134, 15.19], [-7.858, 2.271, 15.199], [-0.005, -4.548, 15.173], [-1.954, -1.129, 15.166], [-1.956, -7.939, 15.204], [-7.857, -4.532, 15.177], [-1.977, -5.669, 15.813], [-3.923, -2.256, 15.82], [-5.891, 1.136, 15.719], [-7.865, -2.269, 15.759], [0.003, -2.279, 15.82], [0.014, -9.076, 15.789], [-5.896, -5.662, 15.759], [-8.026, -9.597, 18.541], [-9.241, -2.914, 18.691], [-14.605, -7.499, 18.825], [-8.856, -6.314, 18.619], [-15.851, -0.836, 18.668], [-11.408, -8.77, 18.534], [-15.211, -4.081, 18.847], [-12.425, -1.92, 18.574], [-12.028, -5.292, 18.851], [-10.003, -10.152, 21.429], [-11.297, -3.33, 21.483], [-6.757, -11.269, 21.482], [-10.665, -6.788, 21.479], [-8.04, -4.493, 21.461], [-13.264, -9.049, 21.472], [-7.425, -7.88, 21.469], [-14.558, -2.201, 21.484], [-13.943, -5.622, 21.542], [-8.045, -9.778, 24.141], [-9.354, -2.974, 24.141], [-14.593, -7.51, 24.141], [-8.7, -6.376, 24.141], [-15.902, -0.706, 24.141], [-11.319, -8.644, 24.141], [-15.248, -4.108, 24.141], [-12.628, -1.84, 24.141], [-11.974, -5.242, 24.141], [-10.009, -10.156, 26.899], [-11.319, -3.352, 26.899], [-6.735, -11.291, 26.899], [-10.664, -6.754, 26.899], [-8.045, -4.486, 26.899], [-13.283, -9.022, 26.899], [-7.39, -7.888, 26.899], [-14.593, -2.218, 26.899], [-13.938, -5.62, 26.899]]}, "run_times": ["search of a film's placings with PET-MAD (106 atoms): 57 s on 16 vCPUs (AMD EPYC).", "r²SCAN+rVV10 relaxation of a slab, 5 runs (36 to 106 atoms): 35 to 567 s each on 16 vCPUs (AMD EPYC, Intel Xeon).", "r²SCAN+rVV10 levels of a slab (106 atoms): 116 s on 16 vCPUs (AMD EPYC)."]}